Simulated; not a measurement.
{"formula": "YIn", "space_group": "Pm-3m", "property": "surface energy and work function", "of": {"face": "(1 1 0)", "termination": "YIn, with YIn at 2.65 Å beneath it as cut"}, "method": {"name": "r²SCAN on a slab", "program": "dft", "known_error": "In our r²SCAN tests, work functions were 0.2 eV too low on average and up to 0.7 (37 faces of 16 crystals), and five elements' mean surface energies within 21% of measurement; compounds' are untested."}, "notes": ["The surface stress is rough: in our test on one face of a metal, it went from 0.8 to 1.9 N/m with the mesh and the thickness.", "The cut breaks 20.1 Y–In (3.25 Å) and 10.0 Y–Y (3.75 Å) bonds per nm², for the two new faces together.", "The slab is bare and stoichiometric. A learned potential (PET-OMat) chose its cut and starting positions, from which r²SCAN relaxed it. A reconstruction may have been missed, and no other thickness was tried.", "The remaining notes are on the crystal's structure and ground state.", "A real form can lie above another if it is made at high pressure or temperature. DFT can also misrank two forms, as r²SCAN puts rutile above anatase, and hcp Co above bcc."], "structure": {"cell": {"a": 3.754}, "sites": [["Y", "1a", 0, 0, 0], ["In", "1b", 0.5, 0.5, 0.5]], "relaxed_in": "r²SCAN", "starting_structure": "a measured one from the Crystallography Open Database", "slab": {"atoms": 12, "thickness_A": 15.9, "surface_cell": {"a": 3.75, "b": 5.31, "gamma": 90.0}}}, "values": {"surface_energy_J_per_m2": 0.93, "work_function_eV": 3.67, "tensile_surface_stress_averaged_over_directions_N_per_m": 1.5, "outer_atoms_move_out_from_slab_middle_A": {"Y": 0.08, "In": 0.08}}, "ground_state": {"method": "r²SCAN", "program": "dft", "energy_above_hull_meV_per_atom": 17, "magnetic_order": "none"}, "notes_on_the_results": {"notes": ["The remaining notes are on the crystal's structure and ground state.", "The crystal lies 17 meV per atom above another structure of this formula, one built by analogy with a form of YAl, in space group Cmcm."]}, "run_times": {"this_property": ["The learned potential PET-OMat, first guess at the structure, which DFT may not use (2 atoms): 10 s on 4 vCPUs (AMD EPYC).", "The learned potential PET-OMat, screening and relaxations of candidate slabs, 3 runs (at most 112 atoms): from 21 s (1 face) to 52 s (8 faces) on 16 vCPUs (AMD EPYC), summing to 1.9 min.", "r²SCAN relaxation in a fixed cell, 3 runs (cell with vacuum): from 12 s (14 atoms, 49 k-points, 4 steps) to 44 s (28 atoms, 28 k-points, 5 steps) on 16 vCPUs (AMD EPYC), summing to 69 s.", "r²SCAN relaxation in a fixed cell (8 atoms, 100 k-points, cell with vacuum, 3 steps): 20 s on 4 vCPUs (AMD EPYC).", "r²SCAN single point, 2 runs (cell with vacuum): 17 s (12 atoms, 165 k-points) and 46 s (28 atoms, 66 k-points) on 16 vCPUs (AMD EPYC).", "r²SCAN single point, 6 runs: from 10 s (2 atoms, 4,050 k-points) to 49 s (4 atoms, 1,980 k-points) on 4 vCPUs (AMD EPYC), summing to 2.8 min.", "Together these used 79 vCPU-minutes.", "These runs were for 4 cuts of its faces together."]}}